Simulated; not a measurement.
{"material": "Si₀.₈₁₂₅Ge₀.₁₈₇₅/Si₀.₉₆₈₇₅Sn₀.₀₃₁₂₅ on Si₀.₉₆₈₇₅Sn₀.₀₃₁₂₅(001)", "family": "junctions of silicon, germanium and tin", "design": {"substrate": "Si0.96875Sn0.03125", "face": "001", "first": "Si0.8125Ge0.1875", "second": "Si0.96875Sn0.03125"}, "junction": "Si₀.₈₁₂₅Ge₀.₁₈₇₅/Si₀.₉₆₈₇₅Sn₀.₀₃₁₂₅ on Si₀.₉₆₈₇₅Sn₀.₀₃₁₂₅(001)", "substrate": "Si0.96875Sn0.03125", "face": "001", "method": "VASP. Each layer is strained to the substrate's lattice and relaxed in r²SCAN+rVV10. Its band edges are HSE06's, plus the shift that spin–orbit coupling gives the valence edge in r²SCAN. A superlattice of the two, relaxed in r²SCAN, lines them up. An alloy's conduction edge is the centre of its lowest unfolded valley. Its valence edge comes from the centre of its cell's three top levels, split again by the standard three-band formula, with its parents' calculated splitting under this strain and the cell's own strength of spin–orbit coupling.", "check_against_measurements": {"summary": "Against 19 measured junctions on (001), the barrier for holes missed by 0.10 eV on average, which passed narrowly. Most were measured by only one laboratory each, 17 have pure silicon as one side, and only three differ in tin, by up to 10%. The four barriers for electrons all join silicon to alloys with at most 35% germanium, so those in germanium-rich or tin alloys are unchecked, as are junctions of germanium with its tin alloys, the (110) face and the gaps.", "properties": {"barrier for holes": {"bar": "met", "least_change_taken_as_resolved": "0.2 eV"}, "barrier for electrons": {"bar": "missed, with only four measured junctions against the six needed, though those were 0.05 eV off on average", "least_change_taken_as_resolved": "0.2 eV"}}}, "limits": "The atoms are at rest and the interfaces abrupt. Each layer is taken as coherent and uniform, whether or not it could be grown so. This method's gaps are mostly too small, by up to about 0.3 eV in cubic III–V compounds, 0.5 in cubic II–VI ones and 0.9 in ZnO, so it can close a narrow gap that is really open. Against the centre of the top levels in cells of 256 atoms, in r²SCAN without spin–orbit coupling, an alloy's valence edge was mostly within 0.04 eV, but up to 0.12 too low in alloys of very unlike anions, whose highest, partly localised level lay up to 0.18 above it. The small cell also mixes the valleys, so the conduction edge can lie 0.3 eV above the cell's lowest level, and is then uncertain by about 0.1.", "definition": "A barrier is the step in energy that a carrier meets in passing from the first layer into the second, as the mean of the superlattice's two interfaces. For electrons it is the second layer's conduction edge less the first's, and for holes the first layer's valence edge less the second's.", "barriers_eV": {"HSE06": {"electrons": -0.075, "holes": 0.057}, "HSE06 with spin–orbit coupling": {"electrons": -0.075, "holes": 0.058}}, "alignment_as_calculated": "of type II, with electrons in the second layer and holes in the first, whose edges lie 0.97 eV apart, though its smaller barrier is near enough to zero for the method's error to change the type", "first_layer": {"material": "Si0.8125Ge0.1875", "cell": "one special quasirandom structure of 32 atoms", "unstrained_a_by_Vegards_law_A": 5.473, "mean_strain_in_plane_percent": -0.13, "strain_along_growth_axis_percent": -0.08, "mean_tensile_stress_in_plane_GPa": -0.0, "mean_bond_lengths_A": {"Ge–Ge": 2.43, "Si–Ge": 2.387, "Si–Si": 2.355}, "band_gap_eV": {"HSE06": 1.077, "HSE06 with spin–orbit coupling": 1.043}, "HSE06_valleys_above_conduction_edge_eV": {"Δ": [0.01, 0.01, 0.0], "X": [0.1, 0.1, 0.11], "L": [0.87, 0.86, 0.86, 0.87], "Γ": [2.1]}, "splitting_of_top_two_valence_bands_from_its_parents_under_this_strain_eV": 0.011, "small_cells_own_highest_level_above_the_valence_edge_eV": 0.0, "structure_before_relaxing": {"cell_A": [[7.73, 0.0, 0.0], [0.0, 7.73, 0.0], [0.0, 0.0, 10.959]], "symbols": ["Si", "Si", "Si", "Si", "Si", "Si", "Ge", "Si", "Si", "Ge", "Si", "Si", "Si", "Si", "Si", "Si", "Si", "Ge", "Ge", "Si", "Si", "Si", "Si", "Ge", "Si", "Si", "Si", "Si", "Si", "Si", "Si", "Ge"], "positions_A": [[0.0, 0.0, 0.685], [1.933, 0.0, 2.055], [1.933, 1.933, 3.425], [0.0, 1.933, 4.795], [0.0, 0.0, 6.165], [1.933, 0.0, 7.534], [1.933, 1.933, 8.904], [0.0, 1.933, 10.274], [0.0, 3.865, 0.685], [1.933, 3.865, 2.055], [1.933, 5.798, 3.425], [0.0, 5.798, 4.795], [0.0, 3.865, 6.165], [1.933, 3.865, 7.534], [1.933, 5.798, 8.904], [0.0, 5.798, 10.274], [3.865, 0.0, 0.685], [5.798, 0.0, 2.055], [5.798, 1.933, 3.425], [3.865, 1.933, 4.795], [3.865, 0.0, 6.165], [5.798, 0.0, 7.534], [5.798, 1.933, 8.904], [3.865, 1.933, 10.274], [3.865, 3.865, 0.685], [5.798, 3.865, 2.055], [5.798, 5.798, 3.425], [3.865, 5.798, 4.795], [3.865, 3.865, 6.165], [5.798, 3.865, 7.534], [5.798, 5.798, 8.904], [3.865, 5.798, 10.274]]}, "structure_after_relaxing": {"cell_A": [[7.73, 0.0, 0.0], [0.0, 7.73, 0.0], [0.0, 0.0, 10.937]], "symbols": ["Si", "Si", "Si", "Si", "Si", "Si", "Ge", "Si", "Si", "Ge", "Si", "Si", "Si", "Si", "Si", "Si", "Si", "Ge", "Ge", "Si", "Si", "Si", "Si", "Ge", "Si", "Si", "Si", "Si", "Si", "Si", "Si", "Ge"], "positions_A": [[0.023, -0.006, 0.663], [1.925, -0.001, 2.061], [1.929, 1.909, 3.443], [0.024, 1.932, 4.814], [-0.003, -0.007, 6.147], [1.926, -0.027, 7.495], [1.908, 1.937, 8.862], [-0.024, 1.933, 10.263], [-0.023, 3.873, 0.664], [1.926, 3.865, 2.062], [1.929, 5.82, 3.441], [-0.003, 5.797, 4.789], [0.005, 3.871, 6.147], [1.926, 3.893, 7.495], [1.908, 5.794, 8.861], [0.003, 5.798, 10.237], [3.841, -0.007, 0.703], [5.803, -0.029, 2.045], [5.8, 1.957, 3.443], [3.841, 1.932, 4.816], [3.869, -0.008, 6.158], [5.805, -0.0, 7.51], [5.822, 1.929, 8.864], [3.891, 1.933, 10.266], [3.888, 3.874, 0.704], [5.804, 3.893, 2.046], [5.801, 5.775, 3.442], [3.868, 5.797, 4.79], [3.861, 3.872, 6.158], [5.805, 3.865, 7.51], [5.822, 5.801, 8.862], [3.861, 5.798, 10.237]]}}, "second_layer": {"material": "Si0.96875Sn0.03125", "cell": "one special quasirandom structure of 32 atoms", "unstrained_a_by_Vegards_law_A": 5.466, "mean_strain_in_plane_percent": 0.0, "strain_along_growth_axis_percent": -0.04, "mean_tensile_stress_in_plane_GPa": 0.0, "mean_bond_lengths_A": {"Si–Si": 2.357, "Si–Sn": 2.518}, "band_gap_eV": {"HSE06": 1.059, "HSE06 with spin–orbit coupling": 1.027}, "HSE06_valleys_above_conduction_edge_eV": {"Δ": [0.02, 0.02, 0.0], "X": [0.13, 0.13, 0.1], "L": [1.02, 1.02, 1.02, 1.02], "Γ": [2.08]}, "splitting_of_top_two_valence_bands_from_its_parents_under_this_strain_eV": 0.0, "small_cells_own_highest_level_above_the_valence_edge_eV": 0.014, "structure_before_relaxing": {"cell_A": [[7.73, 0.0, 0.0], [0.0, 7.73, 0.0], [0.0, 0.0, 10.932]], "symbols": ["Si", "Si", "Si", "Si", "Si", "Si", "Si", "Si", "Si", "Si", "Si", "Si", "Si", "Si", "Si", "Si", "Si", "Si", "Si", "Si", "Si", "Si", "Si", "Si", "Si", "Si", "Si", "Si", "Si", "Sn", "Si", "Si"], "positions_A": [[0.0, 0.0, 0.683], [1.933, 0.0, 2.05], [1.933, 1.933, 3.416], [0.0, 1.933, 4.783], [0.0, 0.0, 6.149], [1.933, 0.0, 7.516], [1.933, 1.933, 8.882], [0.0, 1.933, 10.249], [0.0, 3.865, 0.683], [1.933, 3.865, 2.05], [1.933, 5.798, 3.416], [0.0, 5.798, 4.783], [0.0, 3.865, 6.149], [1.933, 3.865, 7.516], [1.933, 5.798, 8.882], [0.0, 5.798, 10.249], [3.865, 0.0, 0.683], [5.798, 0.0, 2.05], [5.798, 1.933, 3.416], [3.865, 1.933, 4.783], [3.865, 0.0, 6.149], [5.798, 0.0, 7.516], [5.798, 1.933, 8.882], [3.865, 1.933, 10.249], [3.865, 3.865, 0.683], [5.798, 3.865, 2.05], [5.798, 5.798, 3.416], [3.865, 5.798, 4.783], [3.865, 3.865, 6.149], [5.798, 3.865, 7.516], [5.798, 5.798, 8.882], [3.865, 5.798, 10.249]]}, "structure_after_relaxing": {"cell_A": [[7.73, 0.0, 0.0], [0.0, 7.73, 0.0], [0.0, 0.0, 10.928]], "symbols": ["Si", "Si", "Si", "Si", "Si", "Si", "Si", "Si", "Si", "Si", "Si", "Si", "Si", "Si", "Si", "Si", "Si", "Si", "Si", "Si", "Si", "Si", "Si", "Si", "Si", "Si", "Si", "Si", "Si", "Sn", "Si", "Si"], "positions_A": [[0.019, -0.0, 0.71], [1.933, -0.0, 2.049], [1.933, 1.913, 3.387], [0.019, 1.913, 4.753], [0.002, 0.0, 6.15], [1.933, 0.0, 7.513], [1.933, 1.93, 8.875], [0.02, 1.914, 10.273], [-0.0, 3.865, 0.684], [1.933, 3.865, 2.047], [1.933, 5.817, 3.387], [0.019, 5.817, 4.753], [0.114, 3.865, 6.047], [1.933, 3.865, 7.506], [1.933, 5.8, 8.875], [0.02, 5.816, 10.273], [3.846, -0.0, 0.71], [5.798, -0.0, 2.051], [5.798, 1.933, 3.414], [3.846, 1.913, 4.753], [3.863, 0.0, 6.15], [5.798, 0.0, 7.519], [5.798, 1.818, 8.979], [3.845, 1.914, 10.273], [3.865, 3.865, 0.684], [5.798, 3.865, 2.049], [5.798, 5.797, 3.414], [3.846, 5.817, 4.753], [3.751, 3.865, 6.047], [5.798, 3.865, 7.513], [5.798, 5.912, 8.979], [3.845, 5.816, 10.273]]}}, "superlattice_before_relaxing": {"cell_A": [[7.73, 0.0, 0.0], [0.0, 7.73, 0.0], [0.0, 0.0, 32.797]], "symbols": ["Si", "Si", "Si", "Si", "Si", "Si", "Ge", "Si", "Si", "Ge", "Si", "Si", "Si", "Si", "Si", "Si", "Si", "Ge", "Ge", "Si", "Si", "Si", "Si", "Ge", "Si", "Si", "Si", "Si", "Si", "Si", "Si", "Ge", "Si", "Si", "Si", "Si", "Si", "Ge", "Si", "Si", "Si", "Ge", "Ge", "Si", "Si", "Si", "Si", "Si", "Si", "Si", "Si", "Si", "Si", "Si", "Si", "Si", "Si", "Si", "Si", "Si", "Si", "Si", "Si", "Si", "Si", "Si", "Si", "Si", "Si", "Si", "Si", "Si", "Si", "Si", "Si", "Si", "Si", "Sn", "Si", "Si", "Si", "Si", "Si", "Si", "Si", "Si", "Si", "Si", "Si", "Si", "Si", "Si", "Si", "Si", "Si", "Si"], "positions_A": [[0.023, 7.724, 0.663], [1.925, 7.729, 2.061], [1.929, 1.909, 3.443], [0.024, 1.932, 4.814], [7.727, 7.723, 6.147], [1.926, 7.703, 7.495], [1.908, 1.937, 8.862], [7.706, 1.933, 10.263], [7.707, 3.873, 0.664], [1.926, 3.865, 2.062], [1.929, 5.82, 3.441], [7.727, 5.797, 4.789], [0.005, 3.871, 6.147], [1.926, 3.893, 7.495], [1.908, 5.794, 8.861], [0.003, 5.798, 10.237], [3.841, 7.723, 0.703], [5.803, 7.701, 2.045], [5.8, 1.957, 3.443], [3.841, 1.932, 4.816], [3.869, 7.723, 6.158], [5.805, 7.73, 7.51], [5.822, 1.929, 8.864], [3.891, 1.933, 10.266], [3.888, 3.874, 0.704], [5.804, 3.893, 2.046], [5.801, 5.775, 3.442], [3.868, 5.797, 4.79], [3.861, 3.872, 6.158], [5.805, 3.865, 7.51], [5.822, 5.801, 8.862], [3.861, 5.798, 10.237], [0.023, 7.724, 11.601], [1.925, 7.729, 12.999], [1.929, 1.909, 14.38], [0.024, 1.932, 15.751], [7.707, 3.873, 11.601], [1.926, 3.865, 12.999], [1.929, 5.82, 14.379], [7.727, 5.797, 15.726], [3.841, 7.723, 11.641], [5.803, 7.701, 12.982], [5.8, 1.957, 14.38], [3.841, 1.932, 15.753], [3.888, 3.874, 11.641], [5.804, 3.893, 12.983], [5.801, 5.775, 14.379], [3.868, 5.797, 15.727], [0.019, 7.73, 17.116], [1.933, 7.73, 18.455], [1.933, 1.913, 19.793], [0.019, 1.913, 21.159], [0.002, 7.73, 22.556], [1.933, 7.73, 23.919], [1.933, 1.93, 25.281], [0.02, 1.914, 26.679], [7.73, 3.865, 17.09], [1.933, 3.865, 18.453], [1.933, 5.817, 19.793], [0.019, 5.817, 21.159], [0.114, 3.865, 22.453], [1.933, 3.865, 23.912], [1.933, 5.8, 25.281], [0.02, 5.816, 26.679], [3.846, 7.73, 17.116], [5.798, 7.73, 18.457], [5.798, 1.933, 19.82], [3.846, 1.913, 21.159], [3.863, 7.73, 22.556], [5.798, 7.73, 23.925], [5.798, 1.818, 25.385], [3.845, 1.914, 26.679], [3.865, 3.865, 17.09], [5.798, 3.865, 18.455], [5.798, 5.797, 19.82], [3.846, 5.817, 21.159], [3.751, 3.865, 22.453], [5.798, 3.865, 23.919], [5.798, 5.912, 25.385], [3.845, 5.816, 26.679], [0.019, 7.73, 28.044], [1.933, 7.73, 29.382], [1.933, 1.913, 30.721], [0.019, 1.913, 32.086], [7.73, 3.865, 28.018], [1.933, 3.865, 29.381], [1.933, 5.817, 30.721], [0.019, 5.817, 32.086], [3.846, 7.73, 28.044], [5.798, 7.73, 29.384], [5.798, 1.933, 30.747], [3.846, 1.913, 32.086], [3.865, 3.865, 28.018], [5.798, 3.865, 29.382], [5.798, 5.797, 30.747], [3.846, 5.817, 32.086]]}, "superlattice_after_relaxing": {"cell_A": [[7.73, 0.0, 0.0], [0.0, 7.73, 0.0], [0.0, 0.0, 32.797]], "symbols": ["Si", "Si", "Si", "Si", "Si", "Si", "Ge", "Si", "Si", "Ge", "Si", "Si", "Si", "Si", "Si", "Si", "Si", "Ge", "Ge", "Si", "Si", "Si", "Si", "Ge", "Si", "Si", "Si", "Si", "Si", "Si", "Si", "Ge", "Si", "Si", "Si", "Si", "Si", "Ge", "Si", "Si", "Si", "Ge", "Ge", "Si", "Si", "Si", "Si", "Si", "Si", "Si", "Si", "Si", "Si", "Si", "Si", "Si", "Si", "Si", "Si", "Si", "Si", "Si", "Si", "Si", "Si", "Si", "Si", "Si", "Si", "Si", "Si", "Si", "Si", "Si", "Si", "Si", "Si", "Sn", "Si", "Si", "Si", "Si", "Si", "Si", "Si", "Si", "Si", "Si", "Si", "Si", "Si", "Si", "Si", "Si", "Si", "Si"], "positions_A": [[0.029, 7.728, 0.654], [1.935, 7.73, 2.043], [1.936, 1.908, 3.428], [0.025, 1.931, 4.796], [7.726, 7.722, 6.131], [1.925, 7.702, 7.484], [1.906, 1.936, 8.854], [7.706, 1.932, 10.259], [7.707, 3.869, 0.664], [1.935, 3.865, 2.046], [1.936, 5.822, 3.426], [7.725, 5.798, 4.766], [0.004, 3.873, 6.13], [1.925, 3.894, 7.483], [1.907, 5.795, 8.853], [0.004, 5.799, 10.232], [3.836, 7.728, 0.65], [5.796, 7.707, 2.017], [5.795, 1.956, 3.43], [3.84, 1.931, 4.809], [3.87, 7.722, 6.15], [5.807, 7.73, 7.501], [5.823, 1.929, 8.857], [3.891, 1.932, 10.264], [3.889, 3.869, 0.66], [5.796, 3.888, 2.029], [5.795, 5.777, 3.418], [3.87, 5.798, 4.779], [3.863, 3.873, 6.148], [5.807, 3.865, 7.501], [5.823, 5.801, 8.855], [3.861, 5.799, 10.232], [0.023, 7.723, 11.6], [1.922, 7.729, 13.004], [1.926, 1.91, 14.388], [0.02, 1.937, 15.763], [7.708, 3.873, 11.596], [1.923, 3.865, 13.002], [1.926, 5.819, 14.387], [7.728, 5.792, 15.746], [3.84, 7.721, 11.644], [5.806, 7.697, 12.99], [5.803, 1.964, 14.38], [3.845, 1.936, 15.752], [3.887, 3.875, 11.64], [5.807, 3.896, 12.98], [5.804, 5.767, 14.389], [3.867, 5.792, 15.733], [-0.014, 7.726, 17.093], [1.934, 7.725, 18.408], [1.934, 1.897, 19.783], [0.022, 1.908, 21.159], [0.001, 7.731, 22.563], [1.932, 7.73, 23.925], [1.932, 1.93, 25.287], [0.023, 1.91, 26.689], [7.74, 3.868, 17.116], [1.934, 3.87, 18.478], [1.934, 5.832, 19.792], [0.02, 5.822, 21.162], [0.117, 3.864, 22.453], [1.932, 3.865, 23.917], [1.932, 5.8, 25.287], [0.024, 5.821, 26.69], [3.878, 7.726, 17.085], [5.795, 7.73, 18.467], [5.796, 1.932, 19.827], [3.842, 1.908, 21.161], [3.863, 7.73, 22.565], [5.798, 7.731, 23.934], [5.798, 1.814, 25.397], [3.841, 1.91, 26.689], [3.855, 3.868, 17.108], [5.795, 3.864, 18.463], [5.796, 5.797, 19.827], [3.844, 5.822, 21.164], [3.748, 3.864, 22.455], [5.798, 3.865, 23.926], [5.798, 5.916, 25.397], [3.841, 5.821, 26.69], [0.034, 7.731, 28.068], [1.932, 7.733, 29.446], [1.932, 1.953, 30.763], [-0.004, 1.939, 32.109], [7.729, 3.865, 28.02], [1.932, 3.863, 29.376], [1.932, 5.778, 30.753], [0.002, 5.793, 32.102], [3.831, 7.731, 28.068], [5.798, 7.731, 29.382], [5.798, 1.929, 30.743], [3.869, 1.939, 32.107], [3.866, 3.865, 28.02], [5.798, 3.865, 29.385], [5.798, 5.802, 30.743], [3.864, 5.792, 32.1]]}, "run_times": ["r²SCAN+rVV10 relaxation of a strained layer in VASP, 2 runs (32 atoms): 809 to 962 s each on 16 vCPUs (AMD EPYC).", "r²SCAN and HSE06 levels of a strained layer in VASP, 2 runs (32 atoms): 509 to 741 s each on 16 vCPUs (AMD EPYC).", "r²SCAN levels of a strained layer, without and with spin–orbit coupling, in VASP, 2 runs (32 atoms): 271 to 458 s each on 16 vCPUs (AMD EPYC, Intel Xeon).", "r²SCAN relaxation of the superlattice in VASP (96 atoms): 3,030 s on 60 vCPUs (AMD EPYC)."]}